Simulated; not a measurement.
{"formula": "YPd2Pb", "space_group": "Fm-3m", "property": "electron–phonon coupling and superconductivity", "method": {"name": "An attempt at harmonic phonons and their coupling to the electrons by linear response in PBEsol, with spin–orbit coupling, and then at the isotropic Eliashberg equations, with an assumed μ* of 0.13, the conventional value (arXiv:cond-mat/9604124), which we take at the phonons' root mean square energy", "program": "dft", "known_error": "In our tests on 11 heavy superconductors it gave 0.4 to 3.4 times the measured transition temperatures, and typically 0.8 times. Those runs had passed the checks that this one failed."}, "notes": ["The second relaxation has no spin–orbit coupling.", "It's in PBEsol since the DFT code's linear response in r²SCAN doesn't take spin–orbit coupling."], "caution": "Some of these results are doubtful; see the notes after them.", "structure": {"cell": {"a": 6.842}, "sites": [["Y", "4a", 0, 0, 0], ["Pd", "8c", 0.25, 0.25, 0.25], ["Pb", "4b", 0.5, 0.5, 0.5]], "relaxed_in": "r²SCAN", "starting_structure": "a measured one from the Crystallography Open Database"}, "values": {"electron_phonon_coupling_lambda": null, "superconducting_temperature_K": null}, "measured": ["The measured resistivity is 74.38 μΩ cm, of which 17.93 μΩ cm remains at 5 K, at 300 K, by a four-probe measurement, on a slice of an ingot (Johnson, thesis, 1984).", "A measured resistivity includes scattering by defects, and in a magnet by spins."], "ground_state": {"method": "r²SCAN", "program": "dft", "energy_above_hull_meV_per_atom": 11, "magnetic_order": "none"}, "notes_on_the_results": {"notes": ["No value is given. In PBEsol it has an imaginary harmonic phonon, of 2.5i meV at q = (0.67, 0.67, 0) in the reciprocal axes of the cell that is given. The crystal may distort, or be held by its atoms' own motion, or the functional may be wrong. A mode this small can also come from too few k-points. In that phonon, Pd has 75% of the atoms' mean square displacement, Pb 13% and Y 12%. Of the mean square motion between Pd and its nearest neighbours (Y and Pb), 6% is along the bonds and the rest across them.", "The run's numbers follow all the same. They may be far off.", "The DFT code relaxed the crystal again in PBEsol, where its volume is 2.6% smaller. Linear response gave its harmonic phonons and their coupling to the electrons, with spin–orbit coupling, on a mesh that stands for a supercell 12 Å wide. The electrons' smearing of 0.4 eV, with which the phonons were calculated, can hide a weak charge-density wave.", "Coupling: λ = 1.05, with 0.49 states per eV per atom at PBEsol's Fermi level. The phonons that couple have a logarithmic mean of 5.3 meV and a root mean square of 7.3 meV, so λ⟨ω²⟩ = 55 meV². That product goes inversely as the mass of the atoms that move, so it compares the strength of scattering only between crystals of like masses. The highest phonon is 20.4 meV.", "Phonons under 5.2 meV give half of λ. By wavevector, the 37% of the zone that couples most strongly gives half. The three lowest of the 12 branches give 70%. By the atoms that move, Y gives 0.10, Pd gives 0.71 and Pb gives 0.24.", "Transition: the isotropic Eliashberg equations give 3.9 K with an assumed repulsion of μ* = 0.13 at the phonons' root mean square energy, 4.7 K with 0.10 and 3.2 K with 0.16. McMillan's formula gives 4.0 K, and Allen and Dynes's 4.3 K.", "The anisotropic equations, which let the gap vary over the Fermi surface as it can in a clean crystal, and follow the density of states away from the Fermi level, give 4.0 K. At a quarter of that temperature, the middle 90% of the states at the Fermi level have gaps of 0.47 to 0.76 meV, a spread of 43% of their mean.", "The coupling makes the electrons 1 + λ = 2.05 times as heavy, and with that their heat capacity over the temperature is γ = 9.42 mJ/(mol K²) per formula unit. The bands alone give a plasma energy of E = 4.5 eV and a Fermi speed of v = 0.55 × 10⁶ m/s, in the mean over directions. Without defects, the London penetration depth is then ħc√(1 + λ)/E = 63 nm. Mitrović's fit gives a superconducting gap of Δ = 0.656 meV for the isotropic transition, and so a coherence length of ħv/(πΔ(1 + λ)) = 86.2 nm.", "With an eighth of the points on the mesh for the Fermi surface, λ comes out 5% lower, and the transition 0.4 K lower. The full mesh's density of states is within 3% of the converged one. These numbers are from a first run, since a second, on a wider mesh of phonons, gave none. The phonons were calculated directly at only some of the wavevectors that would double the primitive cell, so an instability there could be missed. They are only interpolated at q = (0.5, 0.5, 0.5) in the reciprocal axes of the cell that is given. The usual correction of the interpolated phonons, from the Fermi surface's mesh, couldn't be had, so they are interpolated plainly, which can put λ a fifth or more off."]}, "run_times": {"this_property": ["PBEsol single point (4 atoms, 5×5×5 k-mesh): 2 s on 4 vCPUs (Intel Xeon Platinum 8375C).", "PBEsol relaxation, 2 runs (4 atoms): 5 s (8×8×8 k-mesh, 5 steps) and 14 s (14×14×14 k-mesh, 4 steps) on 4 vCPUs (AMD EPYC).", "PBEsol+SOC DFPT electron–phonon coupling with its ground state, Boltzmann resistivity and Eliashberg equations (4 atoms, 432 k-points, 16-point q-mesh, 16,000-point fine k- and q-mesh): 15 min on 60 vCPUs (Intel Xeon).", "PBEsol+SOC DFPT electron–phonon coupling with its ground state, Boltzmann resistivity and Eliashberg equations, stopped early after an imaginary phonon (4 atoms, 9×9×9 k-mesh, 3×3×3 q-mesh): 8.9 min on 60 vCPUs (Intel Xeon).", "Together these used 24 vCPU-hours."]}}